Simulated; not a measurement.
{"formula": "Sr2InUS6", "space_group": "R3", "property": "altermagnetism and spin splitting", "method": {"name": "r²SCAN+rVV10", "program": "dft", "known_error": "Its classing of a given order agreed with a second analysis for all 137 antiferromagnets in our tests, so it is as sure as the calculated order and structure."}, "notes": ["These values belong to the calculated collinear order, which may well not be the real one, and another order would have others.", "In the calculated order, spins are opposed in half of the U–U pairs at 7.11 Å and in all at 10.06 Å. The real crystal's pattern can be another.", "The values leave out spin–orbit coupling.", "The remaining notes are on the crystal's structure and ground state.", "A partly filled 5f shell has several states in r²SCAN, and a calculation can end in one that is up to 0.1 eV per atom above the lowest, with another gap and another ranking of the magnetic orders.", "The moments on uranium are the spins alone, without the orbital moment, which opposes the spin and is usually as large or larger. The real moments on uranium, and their order, may be quite different, or they may vanish.", "r²SCAN puts the filled 5f levels of uranium too high and the empty ones too low, so the real gap may be much wider than r²SCAN's.", "With spin–orbit coupling a gap in r²SCAN+rVV10 is usually too narrow, so it needn't be nearer the real one than the gap without.", "r²SCAN+rVV10 can choose the wrong magnetic order, or give one to a crystal that really has none."], "structure": {"cell": {"a": 7.115, "c": 17.4}, "sites": [["Sr", "3a", 0, 0, 0], ["Sr", "3a", 0, 0, 0.494], ["In", "3a", 0, 0, 0.2235], ["U", "3a", 0, 0, 0.7203], ["S", "9b", 0.0781, 0.7336, 0.2974], ["S", "9b", 0.0807, 0.3414, 0.7986]], "relaxed_in": "r²SCAN+rVV10", "starting_structure": "a calculated one from the Alexandria database"}, "values": {"is_altermagnet": false, "largest_spin_moment_within_a_sphere_μB": 1.18}, "ground_state": {"method": "r²SCAN+rVV10", "program": "dft", "energy_above_hull_meV_per_atom": 51, "magnetic_order": "antiferromagnetic"}, "notes_on_the_results": {"notes": ["It isn't an altermagnet, since a translation takes one spin's atoms to the other's, which makes the two spins' bands the same at every k-point. None of the orders that were searched is one."]}}